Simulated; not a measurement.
{"formula": "CeAgGe", "space_group": "P6_3mc", "property": "a calculation that gave no result", "of": {"calculation": "harmonic phonons", "settings": {"functional": "r2SCAN", "listed": true, "wide": true}}, "method": {"name": "harmonic phonons, for the crystal as relaxed in r²SCAN", "program": "dft"}, "notes": ["The remaining notes are on the crystal's structure and ground state.", "r²SCAN leaves the 4f electron of trivalent Ce at the Fermi level, which can make an insulator a metal. A partly filled 4f shell has several states in r²SCAN, and a calculation can end in one that is up to 0.1 eV per atom above the lowest.", "In our tests on intermetallic compounds and pnictides of trivalent Ce, HSE06 closed so narrow a gap in about half, and widened it in most others. So the gap in r²SCAN can be too wide as well as too narrow, and the crystal may be a metal.", "r²SCAN can choose the wrong magnetic order, or give one to a crystal that really has none."], "structure": {"cell": {"a": 4.55, "c": 7.745}, "sites": [["Ce", "2a", 0, 0, 0], ["Ag", "2b", "1/3", "2/3", 0.2291], ["Ge", "2b", "1/3", "2/3", 0.7869]], "relaxed_in": "r²SCAN", "starting_structure": "a measured one from the Crystallography Open Database"}, "ground_state": {"method": "r²SCAN", "program": "dft", "energy_above_hull_meV_per_atom": 0, "magnetic_order": "antiferromagnetic"}, "notes_on_the_results": {"notes": ["It was stopped before it finished."]}, "run_times": {"this_calculation": ["r²SCAN single point, 65 runs (spin-polarised): from 2.9 min (12 atoms, 384 k-points) to 1.9 h (24 atoms, 192 k-points) on 16 vCPUs (Intel Xeon), summing to 40 h.", "r²SCAN single point, 19 runs (48 atoms, 96 k-points, spin-polarised): 22 min to 3.2 h each on 32 vCPUs, summing to 31 h.", "r²SCAN single point, with its SCF unconverged, 10 runs (spin-polarised): from 27 min (12 atoms, 384 k-points) to 2.4 h (24 atoms, 192 k-points) on 16 vCPUs, summing to 13 h.", "r²SCAN single point, with its SCF unconverged, 9 runs (48 atoms, 96 k-points, spin-polarised): 63 min to 4.0 h each on 32 vCPUs, summing to 15 h.", "r²SCAN single point, stopped by an error (24 atoms, 192 k-points, spin-polarised): 53 min on 16 vCPUs (Intel Xeon).", "r²SCAN single point, stopped by an error, 2 runs (48 atoms, 96 k-points, spin-polarised): 86 to 95 min each on 32 vCPUs (Intel Xeon).", "Together these used 2430 vCPU-hours."]}}